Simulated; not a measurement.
{"formula": "Pd5Se8", "space_group": "F-43m", "property": "Raman spectrum", "method": {"name": "harmonic modes at Γ, from force constants by perturbation theory in r²SCAN", "program": "The DFT code, with our own scripts for the modes and their symmetries", "known_error": "In our tests on 8 metals, half of 23 measured Raman lines were met within 2.1%, but three were 13 to 15% off."}, "notes": ["Only a few kinds of bond are examined in naming a mode's motion, so it may also stretch others.", "The lines' areas aren't calculated.", "The k-points can move a metal's low modes far: in our tests a denser mesh raised one by half in one metal, and made a large imaginary one real in another."], "caution": "Some of these results are doubtful; see the notes after them.", "structure": {"cell": {"a": 10.49}, "sites": [["Pd", "4a", 0, 0, 0], ["Pd", "16e", 0.3768, 0.3768, 0.3768], ["Se", "16e", 0.1359, 0.1359, 0.1359], ["Se", "16e", 0.6158, 0.6158, 0.6158]], "relaxed_in": "r²SCAN", "starting_structure": "a calculated one from the Alexandria database"}, "values": {"lines_allowed_by_symmetry": 12, "strongest_line_cm-1": null, "strongest_line_percent_of_area": null, "strongest_line_efficiency_1e-9_per_cm_per_sr": null, "total_efficiency_1e-9_per_cm_per_sr": null, "lines": [{"frequency_cm-1": 86, "symmetry": "T2", "kinetic_energy_and_motion": "Pd 69%, Se 31%"}, {"frequency_cm-1": 117, "symmetry": "T2", "kinetic_energy_and_motion": "Se 69%, Pd 31%"}, {"frequency_cm-1": 133, "symmetry": "E", "kinetic_energy_and_motion": "Se 63%, Pd 37%"}, {"frequency_cm-1": 148, "symmetry": "E", "kinetic_energy_and_motion": "Se 97%"}, {"frequency_cm-1": 164, "symmetry": "A1", "kinetic_energy_and_motion": "Se 83%, Pd 17%"}, {"frequency_cm-1": 169, "symmetry": "T2", "kinetic_energy_and_motion": "Se 79%, Pd 21%"}, {"frequency_cm-1": 188, "symmetry": "T2", "kinetic_energy_and_motion": "Se 77%, Pd 23%"}, {"frequency_cm-1": 215, "symmetry": "E", "kinetic_energy_and_motion": "Pd 60%, Se 40%; stretches Pd–Se"}, {"frequency_cm-1": 217, "symmetry": "A1", "kinetic_energy_and_motion": "Pd 73%, Se 27%; stretches Pd–Se"}, {"frequency_cm-1": 228, "symmetry": "T2", "kinetic_energy_and_motion": "Pd 55%, Se 45%; stretches Pd–Se"}, {"frequency_cm-1": 234, "symmetry": "A1", "kinetic_energy_and_motion": "Se 91%; stretches Pd–Se"}, {"frequency_cm-1": 240, "symmetry": "T2", "kinetic_energy_and_motion": "Pd 54%, Se 46%; stretches Pd–Se"}], "optical_modes_by_where_symmetry_allows_them": {"Raman": "3A1 + 3E", "Raman and infrared": "6T2", "neither Raman nor infrared": "3T1"}}, "ground_state": {"method": "r²SCAN", "program": "dft", "energy_above_hull_meV_per_atom": 45, "magnetic_order": "none"}, "notes_on_the_results": {"notes": ["In r²SCAN the crystal has no gap, so any laser would be in resonance.", "A separate calculation of its harmonic spectrum, by frozen waves, found no imaginary mode at its own wavevectors."]}, "run_times": {"this_property": ["r²SCAN DFPT Γ-point phonons with their ground state (13 atoms, 7×7×7 k-mesh): 22 min on 16 vCPUs (Intel Xeon)."]}}